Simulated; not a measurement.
{"formula": "Ho2O2(SO4)", "space_group": "C2/c", "property": "Seebeck coefficient against doping and temperature", "of": {"carriers": "electrons"}, "method": {"name": "Boltzmann equation at a constant relaxation time, on r²SCAN's bands with spin–orbit coupling", "program": "VASP 6.6.1 and BoltzTraP2 26.3.1", "known_error": "In our only tests with gaps over 1 eV in r²SCAN, on three oxides and TiCoSb, whose gaps reach 2.2 eV, it fell short of all 14 measured coefficients, typically by a third."}, "notes": ["The bands are VASP's, with its own PAW files, since our DFT code can't give spin–orbit coupling with the PAW files that we made to hold 4f in the core. So their gap without the coupling can differ from the ground state's.", "BoltzTraP2 interpolated the bands from 320 k-points that symmetry leaves distinct, and misses further points near the edges by about 2 meV.", "Each mass is that of one parabolic band with as many electrons and the same conductivity or Seebeck coefficient.", "The values without an axis are for grains of all orientations side by side. In so low a symmetry the axes are the conductivity's principal ones, which are found anew at each doping and temperature.", "While one sign of carrier conducts, the coefficient depends on how the relaxation time changes with energy, and not on its length. The second set of values has scattering in proportion to the density of states, which in doped crystals missed measurements by more, nearly always falling short, and sometimes had the wrong sign.", "The highest power factor is sought among the dopings of 10¹⁷ to 10²¹ per cm³ that give the coefficient the carriers' own sign, and leave the Fermi level within 0.5 eV of the gap.", "Doping only moves the Fermi level in the static crystal's bands, which is crude at 10²¹ per cm³. Phonon drag and polarons are left out, and whether the crystal can be so doped or so heated isn't calculated.", "The remaining notes are on the crystal's structure and ground state.", "Ho is calculated as trivalent, with its 4f electrons held in the core, so their moment and levels are left out. Its PAW file is pslibrary's, regenerated with an added f projector that was set by agreement with VASP.", "The gap in r²SCAN is usually too narrow, but the 4f levels that are left out, above all Pr's and Tb's, can really lie inside a wide gap, and make the real one narrower still."], "values": {"net_doping_per_cm3": [1e+18, 1e+19, 1e+20, 1e+21], "seebeck_coefficient_microvolt_per_K": {"300 K": [-517, -321, -143, -36], "600 K": [-612, -414, -224, -67], "900 K": [-664, -466, -272, -97]}, "seebeck_coefficient_with_scattering_by_density_of_states_microvolt_per_K": {"300 K": [-460, -266, -95, -23], "600 K": [-552, -355, -168, -34], "900 K": [-607, -409, -217, -50]}, "seebeck_coefficient_by_axis_microvolt_per_K": {"best conducting": {"300 K": [-519, -323, -146, -37], "600 K": [-616, -418, -228, -65], "900 K": [-665, -467, -272, -90]}, "second": {"300 K": [-518, -322, -146, -36], "600 K": [-615, -417, -227, -66], "900 K": [-666, -468, -273, -96]}, "third": {"300 K": [-505, -308, -124, -24], "600 K": [-582, -384, -191, -85], "900 K": [-653, -455, -264, -154]}}, "conductivity_over_relaxation_time_1e18_per_ohm_m_s": {"300 K": [0.027, 0.27, 2.6, 20], "600 K": [0.024, 0.24, 2.4, 19], "900 K": [0.021, 0.21, 2.1, 16]}, "conductivity_over_relaxation_time_by_axis_1e18_per_ohm_m_s": {"best conducting": {"300 K": [0.04, 0.4, 3.9, 33], "600 K": [0.038, 0.38, 3.7, 30], "900 K": [0.033, 0.33, 3.2, 25]}, "second": {"300 K": [0.03, 0.3, 2.9, 24], "600 K": [0.028, 0.28, 2.7, 22], "900 K": [0.025, 0.25, 2.4, 19]}, "third": {"300 K": [0.0094, 0.093, 0.85, 3.2], "600 K": [0.0072, 0.071, 0.65, 3.4], "900 K": [0.0055, 0.055, 0.52, 3.6]}}, "fermi_level_above_the_conduction_band_bottom_eV": {"300 K": [-0.09, -0.03, 0.05, 0.25], "600 K": [-0.24, -0.12, 0.01, 0.24], "900 K": [-0.42, -0.23, -0.05, 0.21]}, "conductivity_mass_in_electron_masses": {"300 K": [1.1, 1.1, 1.1, 1.4], "600 K": [1.2, 1.2, 1.2, 1.5], "900 K": [1.3, 1.3, 1.4, 1.8]}, "seebeck_mass_in_electron_masses": {"300 K": [1.2, 1.2, 1.2, 1.2], "600 K": [1.3, 1.3, 1.3, 1.1], "900 K": [1.3, 1.3, 1.3, 1.2]}, "highest_power_factor_over_relaxation_time_1e10_W_per_m_K2_s": {"300 K": 5.3, "600 K": 14, "900 K": 20}, "doping_at_that_power_factor_per_cm3": {"300 K": 1e+20, "600 K": 3e+20, "900 K": 4e+20}, "seebeck_coefficient_at_that_power_factor_microvolt_per_K": {"300 K": -120, "600 K": -150, "900 K": -168}, "gap_of_these_bands_eV": 6.07}, "structure": {"cell": {"a": 13.266, "b": 4.13, "c": 7.959, "beta": 108.04}, "sites": [["Ho", "8f", 0.1718, 0.0098, 0.0847], ["S", "4e", 0, 0.4449, 0.25], ["O", "8f", 0.0003, 0.2313, 0.4007], ["O", "8f", 0.0957, 0.3537, 0.7989], ["O", "8f", 0.245, 0.4801, 0.6229]], "relaxed_in": "r²SCAN", "starting_structure": "a calculated one from the Open Quantum Materials Database"}, "ground_state": {"method": "r²SCAN", "program": "our DFT code", "energy_above_hull_meV_per_atom": 0, "magnetic_order_without_4f_moments": "none"}, "notes_on_the_results": {"notes": ["The bands have a gap of 6.07 eV, against a gap of 6.09 eV without spin–orbit coupling. The 4f electrons of Ho are held in the core. That leaves out their moments, which would scatter the carriers, and their levels, which may lie in the gap and trap them.", "Within 0.3 eV of their bottom, the conduction bands have minima at Γ (one valley)."]}, "run_times": {"this_property": ["VASP, r²SCAN single point (18 atoms, 30 k-points, light settings): 2.3 min on 4 vCPUs (AMD EPYC).", "VASP, r²SCAN single point (18 atoms, 108 k-points): 1.7 min on 16 vCPUs (Intel Xeon).", "VASP, r²SCAN single point with band energies (18 atoms, 60 k-points, bands at 109 k-points): 5.6 min on 16 vCPUs (AMD EPYC).", "VASP, r²SCAN+SOC single point with band energies, 3 runs (18 atoms, 60 k-points): from 34 min (bands at 58 k-points) to 91 min (bands at 151 k-points) on 16 vCPUs (AMD EPYC), summing to 3.4 h.", "BoltzTraP2, band interpolation and Boltzmann transport (18 atoms, 32 bands, 320 irreducible k-points): 5 s on 4 vCPUs (AMD EPYC).", "BoltzTraP2, band interpolation and search for valleys (18 atoms, 32 bands, 320 irreducible k-points): 2 s on 4 vCPUs (AMD EPYC).", "Together these used 57 vCPU-hours."]}}